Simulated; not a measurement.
{"subject": "A step of wet etching: the Si–O bond of Si(OSiH₃)₂(O⁻)–OSiH₃, attacked in water by H₃O⁺ (hydrolysis), with 3 further water molecules", "context": "The cluster is a free molecule that stands for one site of SiO₂ in an alkali, with no lattice to hold it. The etchant is met in acid baths. Clusters and etchants are crossed systematically, so this needn't be a workable etch, and one step's rate isn't a film's etch rate.", "cluster_smiles": "[O-][Si:1](O[SiH3])(O[SiH3])[O:2][SiH3]", "etchant_smiles": "[OH3+:3]", "numbered_atoms": "1 is the centre, 2 leaves it, and 3 or an atom like it attacks. Protons on N, O, S and halogens are free to move, so the names are of the starting forms.", "total_charge": 0, "method": {"search": "A learned potential (OrbMol-v2), with a correction for the solvent that we fitted to DFT, searched at random for the complexes, intermediates and saddles, with protons passing directly or by way of the other molecules. It kept only paths on which the named etchant breaks the named bond, though a water may bind the centre too, and which leave the cluster's other bonds whole. So an attack by another of the molecules, on another bond or on a capping group may be faster. Most of that search ran on a quicker network that we taught to copy the potential, which then refined the lowest. All structures are closed shells, so no path by way of radicals, or of the solid's own electrons and holes, was searched.", "structures_and_vibrations": "B3LYP-D4 in PySCF, in a C-PCM continuum of water with SMD's radii (but at least 2 Å for metals), then converged the lowest candidates, followed each saddle downhill to both its ends by relaxations in short steps, and gave the vibrations, by differences of its forces. Its basis is def2-SVP on H to F, and def2-TZVP on heavier atoms without the main groups' f functions, with diffuse functions on N, chalcogens and halogens. Every structure, vibration and energy here is from DFT or beyond. ", "energies": "Final energies are single points by PySCF, in the def2-TZVPD basis with density fitting, in SMD's continuum of water at 25 °C, with SMD18's radii for Br and I and at least 2 Å for each metal. Elements past Kr have def2's scalar-relativistic core potentials, and there is no other relativity, no spin–orbit coupling and no counterpoise correction. The second continuum is C-PCM, with 1.2 times the van der Waals radii (1.32 Å for H, and at least 2.4 Å for metals) and no surface tensions. The values in a vacuum are on the same structures. There most ions with two or more negative charges don't bind their last electrons, which only the basis holds in. CCSD(T) is a composite estimate of its basis limit in a vacuum, with ωB97M-V's solvation energy added: Hartree–Fock in quadruple zeta, MP2's correlation extrapolated from triple and quadruple zeta (both by PySCF), and Psi4's DLPNO-CCSD(T) less its local MP2 in triple zeta, with its normal cut-offs, but for a tight one on pairs and looser ones on triples. The bases are jun-cc-pV(n+d)Z for H, B to F and Al to Cl, cc-pwCVnZ for the d block, and aug-cc-pwCVnZ less its highest diffuse shell for the heavier p block, with core potentials from Cu on. The d block's outer cores and the heavier p block's d shells are correlated, and other cores are frozen. On 14 small reactions of ours, the local approximation was 0.014 eV (0.6% of their mean size) from canonical CCSD(T) on average, and at most 0.04 eV (3%), and bound every complex a little too weakly.", "charges_and_bond_orders": "Charges, Wiberg's bond orders (both in intrinsic atomic orbitals) and frontier levels are ωB97M-V's in SMD. Atoms are numbered by their lines in that point's own structure, and angles are in degrees.", "free_energies": "A free energy adds to each method's energy the zero-point and thermal terms of a rigid rotor and harmonic oscillator, with Grimme's free-rotor entropy for soft modes, at 1 mol/L. Each state is the lowest arrangement that was found for it, with no symmetry number or entropy of conformers, so values are for one bond. Changes of conformer and of hydrogen bonds, the moves of protons away from an intermediate's centre or within the reactants' and products' complexes, and a metal's uptake of water are all taken to be fast.", "barriers_and_rates": "The barrier is the largest rise in free energy along the path, from the separate reactants, their complex, or any intermediate that is reached before that rise's top. B3LYP-D4, with estimated thermal terms, judges which minima off the path are so reached. But where such a minimum seemed deep enough to raise the barrier, and its way in lay within about 30 kJ/mol of that top, ωB97M-V at 25 °C settles it for all methods. Every method's barrier is along the path that is lowest by ωB97M-V, which needn't be its own lowest. Rates are Eyring's, with no tunnelling or recrossing. The continuum is that of pure water at 25 °C at every temperature, which is a rough stand-in for a hot or concentrated bath, and its own entropy is counted in the energy. Bringing molecules together costs a gas's entropy here, so a barrier from the separate reactants probably grows too fast with temperature, by roughly 15 kJ/mol in 100 K, and these rates give no reliable activation energy."}, "known_errors": "These calculations missed their check against measurements, in every method. On 31 measured rates of molecules in water, ωB97M-V's barriers are 13 kJ/mol (17%) off on average, which is over a hundredfold in rate. It orders 49 of 53 clearly different pairs of molecules' rates rightly, but its differences are about as far off as the measured ones are large. Against 19 etch rates of Si, Ge and their compounds, each taken as one site's barrier, it's 27 kJ/mol (30%) off, and orders only 16 of 21 clear pairs rightly, so it doesn't predict selectivities. Its 22 activation energies are 30 kJ/mol (51%) too low on average. No molecule tested an oxidation, fluoride's attack on Si, or any bond of Si or Ge but Si–O, and nothing tested HfO₂, ZrO₂, a low-k film or any III–V compound but AlN. For Si–O bonds, ωB97M-V's barriers are 13 kJ/mol (19%) too high on average for four methylsiloxanes with H₃O⁺ and OH⁻, but 30 (30%) too low against six etch rates of silica. Water's own path also runs in such a bath, so a barrier above water's doesn't mean that this etchant slows the step. In our own tests, three new searches in place of the one, with an earlier and less thorough way of following them up, moved 102 barriers by 4 kJ/mol (6%) on average, 13 of them by over 10, and by at most 26. Converging and vibrating the structures again in a triple-zeta basis on every atom moved 21 smaller cases' barriers by 1.2 kJ/mol (1.4%) on average, and by at most 4. The forces leave out the grid's response. Adding it, on a finer grid, moved 34 structures' free energies by 0.3 kJ/mol on average (0.4% of a typical barrier), and by at most 3.", "separate_reactants": {"about": "The zero of every level is the cluster alone at 1 mol/L, and the etchant together with its waters at 1 mol/L, each in the continuum.", "cluster": {"centre": "Si2", "centre's_charge": 1.85, "centre's_neighbours": [{"atoms": "Si2–O7", "group": "O(Si), which leaves", "length_ang": 1.66, "bond_order": 0.65, "charge": -1.03, "hydrogen_bonds_accepted": 0}, {"atoms": "Si2–O1", "group": "O", "length_ang": 1.563, "bond_order": 1.13, "charge": -1.21, "hydrogen_bonds_accepted": 0, "angle_from_the_leaving_atom": 115}, {"atoms": "Si2–O3", "group": "O(Si)", "length_ang": 1.662, "bond_order": 0.65, "charge": -1.03, "hydrogen_bonds_accepted": 0, "angle_from_the_leaving_atom": 105}, {"atoms": "Si2–O5", "group": "O(Si)", "length_ang": 1.666, "bond_order": 0.63, "charge": -1.03, "hydrogen_bonds_accepted": 0, "angle_from_the_leaving_atom": 103}], "highest_filled_eV": -9.798, "lowest_empty_eV": 0.889}, "etchant_with_its_waters": {"molecules": "H₃O⁺ + 3 H₂O", "highest_filled_eV": -12.24, "imaginary_modes_counted_as_real_per_cm": ["30i"]}}, "mechanism": "associative: the centre takes a new group, and the bond breaks afterwards", "lowest_path_found": [{"point": "the reactants' complex", "molecules": "Si₄H₁₀O₄ + 4 H₂O", "free_energy_at_25_C_kJ_per_mol": {"ωB97M-V": -53.4, "PBE0-D3(BJ)": -57.2, "r²SCAN-D4": -53.5, "LC-ωPBE-D3(BJ)": -54.2, "ωB97M-V in C-PCM": -81.0}, "energy_without_thermal_terms_by_ωB97M-V_kJ_per_mol": -118.7, "centre": "Si2", "centre's_charge": 1.94, "centre's_neighbours": [{"atoms": "Si2–O7", "group": "O(Si), which leaves", "length_ang": 1.636, "bond_order": 0.7, "charge": -1.01, "hydrogen_bonds_accepted": 1}, {"atoms": "Si2–O1", "group": "OH", "length_ang": 1.625, "bond_order": 0.77, "charge": -0.91, "hydrogen_bonds_accepted": 1, "angle_from_the_leaving_atom": 110}, {"atoms": "Si2–O3", "group": "O(Si)", "length_ang": 1.619, "bond_order": 0.73, "charge": -1.01, "hydrogen_bonds_accepted": 0, "angle_from_the_leaving_atom": 109}, {"atoms": "Si2–O5", "group": "O(Si)", "length_ang": 1.616, "bond_order": 0.74, "charge": -1.01, "hydrogen_bonds_accepted": 0, "angle_from_the_leaving_atom": 109}], "imaginary_modes_counted_as_real_per_cm": ["12i"]}, {"point": "saddle 1", "what": "Between the two ends of its descents, Si2–O9 forms.", "unstable_mode_per_cm": "84i", "that_mode_mostly_changes": ["Si2–O9"], "free_energy_at_25_C_kJ_per_mol": {"ωB97M-V": -17.8, "PBE0-D3(BJ)": -9.2, "r²SCAN-D4": -11.9, "LC-ωPBE-D3(BJ)": -11.1, "ωB97M-V in C-PCM": -43.7}, "energy_without_thermal_terms_by_ωB97M-V_kJ_per_mol": -90.4, "note": "By ωB97M-V, with the thermal terms, it lies under a neighbouring minimum, and so is no barrier from that side.", "centre": "Si2", "centre's_charge": 1.88, "centre's_neighbours": [{"atoms": "Si2–O7", "group": "O(Si), which leaves", "length_ang": 1.647, "bond_order": 0.69, "charge": -1.02, "hydrogen_bonds_accepted": 0}, {"atoms": "Si2–O1", "group": "OH", "length_ang": 1.634, "bond_order": 0.78, "charge": -0.91, "hydrogen_bonds_accepted": 0, "angle_from_the_leaving_atom": 119}, {"atoms": "Si2–O3", "group": "O(Si)", "length_ang": 1.691, "bond_order": 0.61, "charge": -1.02, "hydrogen_bonds_accepted": 0, "angle_from_the_leaving_atom": 98}, {"atoms": "Si2–O5", "group": "O(Si)", "length_ang": 1.647, "bond_order": 0.69, "charge": -1.02, "hydrogen_bonds_accepted": 0, "angle_from_the_leaving_atom": 117}, {"atoms": "Si2–O9", "group": "OH₂", "length_ang": 2.236, "bond_order": 0.23, "charge": -0.73, "hydrogen_bonds_accepted": 0, "angle_from_the_leaving_atom": 80}]}, {"point": "intermediate 1", "what": "an adduct", "molecules": "Si₄H₁₂O₅ + 3 H₂O", "free_energy_at_25_C_kJ_per_mol": {"ωB97M-V": -16.4, "PBE0-D3(BJ)": -11.8, "r²SCAN-D4": -15.0, "LC-ωPBE-D3(BJ)": -12.8, "ωB97M-V in C-PCM": -45.7}, "energy_without_thermal_terms_by_ωB97M-V_kJ_per_mol": -94.1, "centre": "Si2", "centre's_charge": 1.87, "centre's_neighbours": [{"atoms": "Si2–O7", "group": "O(Si), which leaves", "length_ang": 1.657, "bond_order": 0.68, "charge": -1.02, "hydrogen_bonds_accepted": 0}, {"atoms": "Si2–O1", "group": "OH", "length_ang": 1.675, "bond_order": 0.7, "charge": -0.87, "hydrogen_bonds_accepted": 1, "angle_from_the_leaving_atom": 119}, {"atoms": "Si2–O3", "group": "O(Si)", "length_ang": 1.653, "bond_order": 0.68, "charge": -1.01, "hydrogen_bonds_accepted": 0, "angle_from_the_leaving_atom": 120}, {"atoms": "Si2–O5", "group": "O(Si)", "length_ang": 1.719, "bond_order": 0.59, "charge": -1.03, "hydrogen_bonds_accepted": 0, "angle_from_the_leaving_atom": 95}, {"atoms": "Si2–O12", "group": "OH₂", "length_ang": 1.963, "bond_order": 0.36, "charge": -0.7, "hydrogen_bonds_accepted": 0, "angle_from_the_leaving_atom": 84}]}, {"point": "saddle 2", "what": "Between the two ends of its descents, H22 moves from O9 to O11.", "unstable_mode_per_cm": "443i", "that_mode_mostly_changes": ["O11–H22", "O9–H22"], "free_energy_at_25_C_kJ_per_mol": {"ωB97M-V": 6.9, "PBE0-D3(BJ)": 4.6, "r²SCAN-D4": -0.4, "LC-ωPBE-D3(BJ)": 4.3, "ωB97M-V in C-PCM": -18.0}, "energy_without_thermal_terms_by_ωB97M-V_kJ_per_mol": -64.0, "note": "By ωB97M-V, with the thermal terms, it lies under a neighbouring minimum, and so is no barrier from that side.", "centre": "Si2", "centre's_charge": 1.87, "centre's_neighbours": [{"atoms": "Si2–O7", "group": "O(Si), which leaves", "length_ang": 1.76, "bond_order": 0.54, "charge": -1.01, "hydrogen_bonds_accepted": 1}, {"atoms": "Si2–O1", "group": "OH", "length_ang": 1.676, "bond_order": 0.71, "charge": -0.9, "hydrogen_bonds_accepted": 0, "angle_from_the_leaving_atom": 92}, {"atoms": "Si2–O3", "group": "O(Si)", "length_ang": 1.739, "bond_order": 0.56, "charge": -1.03, "hydrogen_bonds_accepted": 0, "angle_from_the_leaving_atom": 174}, {"atoms": "Si2–O5", "group": "O(Si)", "length_ang": 1.673, "bond_order": 0.65, "charge": -1.01, "hydrogen_bonds_accepted": 0, "angle_from_the_leaving_atom": 91}, {"atoms": "Si2–O9", "group": "OH₂", "length_ang": 1.745, "bond_order": 0.55, "charge": -0.75, "hydrogen_bonds_accepted": 0, "angle_from_the_leaving_atom": 86}], "other_changing_bonds": [{"atoms": "O9–H22", "length_ang": 1.189, "bond_order": 0.42}, {"atoms": "O11–H22", "length_ang": 1.221, "bond_order": 0.41}]}, {"point": "intermediate 2", "what": "an adduct", "molecules": "Si₄H₁₁O₅⁻ + H₃O⁺ + 2 H₂O", "free_energy_at_25_C_kJ_per_mol": {"ωB97M-V": 12.7, "PBE0-D3(BJ)": 10.6, "r²SCAN-D4": 5.7, "LC-ωPBE-D3(BJ)": 12.5, "ωB97M-V in C-PCM": -11.0}, "energy_without_thermal_terms_by_ωB97M-V_kJ_per_mol": -72.8, "centre": "Si2", "centre's_charge": 1.85, "centre's_neighbours": [{"atoms": "Si2–O7", "group": "O(Si), which leaves", "length_ang": 1.814, "bond_order": 0.48, "charge": -0.98, "hydrogen_bonds_accepted": 1}, {"atoms": "Si2–O1", "group": "OH", "length_ang": 1.695, "bond_order": 0.67, "charge": -0.88, "hydrogen_bonds_accepted": 1, "angle_from_the_leaving_atom": 89}, {"atoms": "Si2–O3", "group": "O(Si)", "length_ang": 1.673, "bond_order": 0.65, "charge": -1.01, "hydrogen_bonds_accepted": 0, "angle_from_the_leaving_atom": 89}, {"atoms": "Si2–O5", "group": "O(Si)", "length_ang": 1.746, "bond_order": 0.56, "charge": -1.03, "hydrogen_bonds_accepted": 0, "angle_from_the_leaving_atom": 178}, {"atoms": "Si2–O10", "group": "OH", "length_ang": 1.692, "bond_order": 0.67, "charge": -0.87, "hydrogen_bonds_accepted": 1, "angle_from_the_leaving_atom": 88}]}, {"point": "saddle 3", "what": "Between the two ends of its descents, H29 moves from O12 to O7.", "unstable_mode_per_cm": "540i", "that_mode_mostly_changes": ["O12–H29", "O7–H29"], "free_energy_at_25_C_kJ_per_mol": {"ωB97M-V": 6.4, "PBE0-D3(BJ)": 2.4, "r²SCAN-D4": -0.9, "LC-ωPBE-D3(BJ)": 4.7, "ωB97M-V in C-PCM": -21.8}, "energy_without_thermal_terms_by_ωB97M-V_kJ_per_mol": -67.4, "note": "By ωB97M-V, with the thermal terms, it lies under a neighbouring minimum, and so is no barrier from that side.", "centre": "Si2", "centre's_charge": 1.87, "centre's_neighbours": [{"atoms": "Si2–O7", "group": "OH(Si), which leaves", "length_ang": 1.854, "bond_order": 0.43, "charge": -0.9, "hydrogen_bonds_accepted": 0}, {"atoms": "Si2–O1", "group": "OH", "length_ang": 1.684, "bond_order": 0.68, "charge": -0.87, "hydrogen_bonds_accepted": 1, "angle_from_the_leaving_atom": 87}, {"atoms": "Si2–O3", "group": "O(Si)", "length_ang": 1.73, "bond_order": 0.58, "charge": -1.02, "hydrogen_bonds_accepted": 0, "angle_from_the_leaving_atom": 178}, {"atoms": "Si2–O5", "group": "O(Si)", "length_ang": 1.67, "bond_order": 0.65, "charge": -1.01, "hydrogen_bonds_accepted": 0, "angle_from_the_leaving_atom": 85}, {"atoms": "Si2–O9", "group": "OH", "length_ang": 1.684, "bond_order": 0.68, "charge": -0.87, "hydrogen_bonds_accepted": 1, "angle_from_the_leaving_atom": 87}], "other_changing_bonds": [{"atoms": "O7–H29", "length_ang": 1.198, "bond_order": 0.42}, {"atoms": "O12–H29", "length_ang": 1.218, "bond_order": 0.41}]}, {"point": "intermediate 3", "what": "an adduct", "molecules": "Si₄H₁₂O₅ + 3 H₂O", "free_energy_at_25_C_kJ_per_mol": {"ωB97M-V": -0.2, "PBE0-D3(BJ)": 2.7, "r²SCAN-D4": 0.8, "LC-ωPBE-D3(BJ)": 1.7, "ωB97M-V in C-PCM": -28.9}, "energy_without_thermal_terms_by_ωB97M-V_kJ_per_mol": -77.2, "centre": "Si2", "centre's_charge": 1.88, "centre's_neighbours": [{"atoms": "Si2–O7", "group": "OH(Si), which leaves", "length_ang": 2.02, "bond_order": 0.32, "charge": -0.85, "hydrogen_bonds_accepted": 0}, {"atoms": "Si2–O1", "group": "OH", "length_ang": 1.668, "bond_order": 0.7, "charge": -0.88, "hydrogen_bonds_accepted": 1, "angle_from_the_leaving_atom": 85}, {"atoms": "Si2–O3", "group": "O(Si)", "length_ang": 1.695, "bond_order": 0.62, "charge": -1.03, "hydrogen_bonds_accepted": 0, "angle_from_the_leaving_atom": 179}, {"atoms": "Si2–O5", "group": "O(Si)", "length_ang": 1.652, "bond_order": 0.67, "charge": -1.01, "hydrogen_bonds_accepted": 0, "angle_from_the_leaving_atom": 82}, {"atoms": "Si2–O9", "group": "OH", "length_ang": 1.669, "bond_order": 0.7, "charge": -0.87, "hydrogen_bonds_accepted": 1, "angle_from_the_leaving_atom": 84}]}, {"point": "saddle 4", "what": "Between the two ends of its descents, Si2–O7 breaks.", "unstable_mode_per_cm": "122i", "that_mode_mostly_changes": ["Si2–O7"], "free_energy_at_25_C_kJ_per_mol": {"ωB97M-V": 2.4, "PBE0-D3(BJ)": 5.9, "r²SCAN-D4": 5.2, "LC-ωPBE-D3(BJ)": 7.0, "ωB97M-V in C-PCM": -27.4}, "energy_without_thermal_terms_by_ωB97M-V_kJ_per_mol": -66.7, "centre": "Si2", "centre's_charge": 1.91, "centre's_neighbours": [{"atoms": "Si2–O7", "group": "OH(Si), which leaves", "length_ang": 2.306, "bond_order": 0.19, "charge": -0.87, "hydrogen_bonds_accepted": 0}, {"atoms": "Si2–O1", "group": "OH", "length_ang": 1.655, "bond_order": 0.72, "charge": -0.87, "hydrogen_bonds_accepted": 1, "angle_from_the_leaving_atom": 80}, {"atoms": "Si2–O3", "group": "O(Si)", "length_ang": 1.66, "bond_order": 0.67, "charge": -1.02, "hydrogen_bonds_accepted": 0, "angle_from_the_leaving_atom": 177}, {"atoms": "Si2–O5", "group": "O(Si)", "length_ang": 1.637, "bond_order": 0.69, "charge": -1.01, "hydrogen_bonds_accepted": 0, "angle_from_the_leaving_atom": 77}, {"atoms": "Si2–O9", "group": "OH", "length_ang": 1.655, "bond_order": 0.72, "charge": -0.87, "hydrogen_bonds_accepted": 1, "angle_from_the_leaving_atom": 80}], "other_imaginary_modes_counted_as_real_per_cm": ["3i"]}, {"point": "the products' complex", "molecules": "Si₃H₈O₄ + SiH₄O + 3 H₂O", "free_energy_at_25_C_kJ_per_mol": {"ωB97M-V": -44.8, "PBE0-D3(BJ)": -49.2, "r²SCAN-D4": -46.5, "LC-ωPBE-D3(BJ)": -44.2, "ωB97M-V in C-PCM": -72.0}, "energy_without_thermal_terms_by_ωB97M-V_kJ_per_mol": -114.4, "centre": "Si2", "centre's_charge": 1.93, "centre's_neighbours": [{"atoms": "Si2–O7", "group": "OH(Si), which leaves", "length_ang": 3.629, "bond_order": 0, "charge": -0.9, "hydrogen_bonds_accepted": 1}, {"atoms": "Si2–O1", "group": "OH", "length_ang": 1.625, "bond_order": 0.78, "charge": -0.94, "hydrogen_bonds_accepted": 0}, {"atoms": "Si2–O3", "group": "O(Si)", "length_ang": 1.631, "bond_order": 0.71, "charge": -1.02, "hydrogen_bonds_accepted": 0}, {"atoms": "Si2–O5", "group": "O(Si)", "length_ang": 1.62, "bond_order": 0.73, "charge": -1.01, "hydrogen_bonds_accepted": 0}, {"atoms": "Si2–O10", "group": "OH", "length_ang": 1.638, "bond_order": 0.74, "charge": -0.9, "hydrogen_bonds_accepted": 1}]}], "barrier": {"at_25_C_kJ_per_mol": {"ωB97M-V": 66.1, "PBE0-D3(BJ)": 67.8, "r²SCAN-D4": 59.2, "LC-ωPBE-D3(BJ)": 66.7, "ωB97M-V in C-PCM": 70.1}, "range_over_the_methods_kJ_per_mol": 10.9, "that_range_as_percent_of_ωB97M-V's_barrier": 16, "by_ωB97M-V_it_runs": "from the reactants' complex to intermediate 2", "its_parts_by_ωB97M-V_kJ_per_mol": {"energy_in_a_vacuum": 61.4, "the_continuum": -15.5, "zero_point_energy": 7.7, "thermal_enthalpy": -8.5, "minus_T_times_entropy": 21.1}, "the_same_rise_by_the_structures'_B3LYP-D4_kJ_per_mol": 82.3}, "rates": [{"celsius": 25, "barrier_by_ωB97M-V_kJ_per_mol": 66.1, "log10_of_the_rate_per_second_with_1_mol_per_L_of_etchant": {"ωB97M-V": 1.2, "PBE0-D3(BJ)": 0.9, "r²SCAN-D4": 2.4, "LC-ωPBE-D3(BJ)": 1.1, "ωB97M-V in C-PCM": 0.5}, "log10_of_the_dilute_rate_constant_from_the_separate_reactants_by_ωB97M-V_L_per_mol_s": "so high that the reactants' meeting would limit it"}, {"celsius": 80, "barrier_by_ωB97M-V_kJ_per_mol": 68.8, "log10_of_the_rate_per_second_with_1_mol_per_L_of_etchant": {"ωB97M-V": 2.7, "PBE0-D3(BJ)": 2.4, "r²SCAN-D4": 3.7, "LC-ωPBE-D3(BJ)": 2.6, "ωB97M-V in C-PCM": 2.1}}, {"celsius": 160, "barrier_by_ωB97M-V_kJ_per_mol": 72.6, "log10_of_the_rate_per_second_with_1_mol_per_L_of_etchant": {"ωB97M-V": 4.2, "PBE0-D3(BJ)": 4.0, "r²SCAN-D4": 5.0, "LC-ωPBE-D3(BJ)": 4.1, "ωB97M-V in C-PCM": 3.7}}], "net_reaction": {"about": "That bond's reaction with the neutral reagent, between separate molecules in the continuum with no explicit water, each at 1 mol/L but for water, which is pure. Against eight measured equilibria, ωB97M-V's net reactions are 28 kJ/mol (109%) too favourable for the four in which HF replaces a borate's OH, and 6 (47%) off on average for the rest.", "smiles": "O + [O-][Si](O[SiH3])(O[SiH3])O[SiH3] >> O[SiH3] + [O-][Si](O)(O[SiH3])O[SiH3]", "free_energy_at_25_C_kJ_per_mol": {"ωB97M-V": 8.6, "PBE0-D3(BJ)": 9.4, "r²SCAN-D4": 8.2, "LC-ωPBE-D3(BJ)": 11.1, "CCSD(T)": 9.6, "ωB97M-V in C-PCM": 9.8}, "energy_without_thermal_terms_by_ωB97M-V_kJ_per_mol": 23.3}, "other_saddles_or_held_points": {"about": "These are the structures' own B3LYP-D4 energies, with no thermal terms, above the reactants' complex. None is on the paths above.", "list": [{"between": ["the reactants' complex", "intermediate 2"], "is_a_saddle": true, "energy_kJ_per_mol": 73.7, "changing_bonds_ang": ["O–H 1.49", "O–H 1.04", "O–H 1.20", "O–H 1.23"]}, {"between": ["the products' complex", "intermediate 1"], "is_a_saddle": true, "energy_kJ_per_mol": 78.9, "changing_bonds_ang": ["O–H 1.56", "O–H 1.57", "O–H 1.02", "O–H 1.20", "O–H 1.22", "O–H 1.02"]}]}, "starts_in_the_search": 10382, "series": ["Si(OSiH₃)₂R–OSiH₃, in which what changes is the group R on the centre", "Si(OSiH₃)₂(O⁻)–OSiH₃ with each etchant"], "structures_ang": {"the separate cluster": ["O -0.951 -1.653 2.028", "Si -0.443 -0.496 1.109", "O -1.613 0.626 0.743", "Si -1.959 1.651 -0.491", "O 0.141 -0.970 -0.378", "Si 0.017 -2.242 -1.405", "O 0.812 0.387 1.742", "Si 2.235 1.017 1.222", "H -2.246 0.897 -1.738", "H -3.155 2.440 -0.113", "H -0.825 2.576 -0.747", "H 0.744 -1.900 -2.650", "H 0.616 -3.464 -0.810", "H -1.405 -2.522 -1.732", "H 2.035 1.867 0.020", "H 3.200 -0.060 0.885", "H 2.796 1.846 2.315"], "the reactants' complex": ["O -1.049 1.291 0.272", "Si -0.708 -0.224 0.749", "O -0.764 -0.362 2.361", "Si -1.235 -1.199 3.702", "O -1.794 -1.212 0.074", "Si -2.202 -2.277 -1.117", "O 0.792 -0.641 0.244", "Si 2.309 -0.942 0.843", "O 0.928 3.011 0.389", "O 2.535 2.052 -1.575", "O 0.928 0.085 -2.630", "O -1.497 1.428 -2.495", "H -2.254 -2.208 3.329", "H -0.053 -1.870 4.289", "H -1.803 -0.239 4.675", "H -3.129 -3.276 -0.539", "H -2.871 -1.545 -2.218", "H -0.983 -2.947 -1.628", "H 2.814 0.256 1.552", "H 2.255 -2.091 1.776", "H 3.176 -1.258 -0.313", "H 1.557 2.694 -0.313", "H 1.418 2.938 1.223", "H -0.315 1.977 0.355", "H 1.985 1.376 -2.046", "H 2.770 2.707 -2.249", "H 0.048 0.528 -2.688", "H 0.897 -0.383 -1.777", "H -1.480 1.432 -1.512", "H -2.274 0.899 -2.730"], "saddle 1": ["O 0.788 1.039 0.007", "Si -0.108 -0.197 0.591", "O 0.179 0.070 2.236", "Si 1.022 1.115 3.170", "O -1.748 -0.046 0.612", "Si -2.822 0.324 1.808", "O 0.496 -1.725 0.489", "Si 1.211 -2.723 1.591", "O -0.587 -0.677 -1.540", "O 1.166 1.756 -2.612", "O -1.648 1.560 -2.813", "O 1.746 -0.977 -3.035", "H 2.476 1.061 2.870", "H 0.813 0.728 4.587", "H 0.552 2.512 2.982", "H -2.509 1.635 2.426", "H -4.160 0.392 1.174", "H -2.833 -0.724 2.857", "H 1.605 -3.952 0.863", "H 0.267 -3.081 2.677", "H 2.420 -2.097 2.178", "H -1.037 0.067 -1.999", "H 0.215 -0.867 -2.076", "H 2.519 -1.315 -2.556", "H 0.216 1.802 -2.848", "H 0.884 1.241 -0.956", "H -2.144 2.175 -2.250", "H -2.173 1.478 -3.625", "H 1.453 0.875 -2.929", "H 1.742 -1.451 -3.881"], "intermediate 1": ["O -1.371 -0.377 -0.607", "Si -0.226 0.194 0.474", "O 0.506 -0.870 1.507", "Si 1.967 -1.526 1.869", "O -1.389 0.731 1.620", "Si -1.597 0.420 3.213", "O 0.449 1.686 0.222", "Si 0.102 3.178 0.833", "O 0.926 0.889 -3.201", "O -1.077 -1.010 -3.237", "O 0.738 -2.740 -2.062", "O 1.093 -0.387 -0.858", "H 3.035 -0.498 1.808", "H 1.882 -2.065 3.247", "H 2.298 -2.631 0.937", "H -2.694 1.294 3.703", "H -0.376 0.715 4.007", "H -1.984 -0.995 3.457", "H -1.264 3.614 0.457", "H 1.086 4.115 0.240", "H 0.240 3.208 2.309", "H 0.581 1.794 -3.153", "H 0.151 0.328 -3.436", "H -2.275 -0.268 -0.277", "H -1.910 -1.103 -3.723", "H -1.320 -0.765 -2.310", "H 0.312 -3.431 -1.532", "H 0.023 -2.366 -2.624", "H 0.986 -1.319 -1.207", "H 1.109 0.188 -1.676"], "saddle 2": ["O -1.616 -0.941 1.100", "Si -0.413 0.169 0.738", "O -1.403 1.474 1.323", "Si -2.857 1.620 2.043", "O 0.816 0.509 1.821", "Si 1.006 1.684 2.957", "O 0.573 -1.070 -0.031", "Si 2.155 -1.439 0.202", "O -0.378 0.995 -0.800", "O -0.655 -2.643 -1.872", "O 1.196 0.723 -2.604", "O 0.520 -1.389 -3.950", "H -3.055 3.052 2.388", "H -2.954 0.829 3.299", "H -3.971 1.205 1.149", "H -0.048 1.629 4.000", "H 2.319 1.436 3.604", "H 1.026 3.038 2.352", "H 2.409 -2.028 1.541", "H 3.052 -0.271 0.015", "H 2.508 -2.459 -0.820", "H 0.392 0.851 -1.694", "H -0.841 1.847 -0.822", "H -1.381 -1.855 0.887", "H -1.604 -2.451 -1.824", "H -0.242 -2.076 -1.171", "H 0.957 -0.091 -3.168", "H 1.146 1.497 -3.189", "H 0.062 -1.925 -3.247", "H 1.283 -1.920 -4.226"], "intermediate 2": ["O -0.184 -0.867 1.363", "Si 0.453 -0.259 -0.085", "O 2.060 0.197 -0.171", "Si 3.421 -0.560 -0.700", "O 0.786 -1.881 -0.639", "Si 0.706 -3.368 0.020", "O 0.056 1.417 0.486", "Si 1.092 2.693 0.610", "O -2.983 -0.730 1.503", "O -0.537 0.028 -1.427", "O -2.681 1.621 -1.754", "O -2.430 1.710 0.792", "H 3.727 -1.773 0.096", "H 3.324 -0.928 -2.134", "H 4.534 0.407 -0.533", "H -0.694 -3.778 0.317", "H 1.267 -4.336 -0.959", "H 1.494 -3.484 1.277", "H 1.724 3.047 -0.685", "H 2.146 2.479 1.631", "H 0.263 3.849 1.045", "H -3.495 -1.209 0.832", "H -0.273 -0.186 2.046", "H -2.057 -1.048 1.403", "H -0.592 -0.754 -1.996", "H -1.851 1.072 -1.761", "H -2.459 2.445 -2.214", "H -2.682 1.777 -0.200", "H -2.751 0.791 1.097", "H -1.387 1.632 0.742"], "saddle 3": ["O -0.889 -1.269 0.491", "Si -0.101 0.220 0.469", "O -1.313 0.995 1.430", "Si -2.720 1.783 1.595", "O 1.090 0.540 1.594", "Si 1.080 1.317 3.047", "O 1.243 -0.618 -0.494", "Si 2.824 -0.746 0.033", "O -0.288 1.242 -0.856", "O -1.269 -3.037 -1.557", "O -0.382 0.634 -3.520", "O 0.691 -1.616 -2.624", "H -2.930 2.725 0.459", "H -2.712 2.562 2.859", "H -3.869 0.839 1.630", "H 0.202 0.636 4.028", "H 2.476 1.276 3.547", "H 0.664 2.734 2.909", "H 2.942 -1.527 1.283", "H 3.486 0.569 0.163", "H 3.502 -1.501 -1.052", "H -0.330 0.948 -2.584", "H -0.942 1.944 -0.729", "H -1.713 -1.242 0.999", "H -1.017 -3.931 -1.281", "H -1.156 -2.470 -0.754", "H 0.282 -0.854 -3.128", "H 0.226 1.202 -4.018", "H 0.981 -1.115 -1.552", "H -0.055 -2.241 -2.387"], "intermediate 3": ["O -0.237 1.672 0.097", "Si -0.297 0.061 0.526", "O -0.256 0.349 2.197", "Si -0.311 1.636 3.204", "O -1.748 -0.728 0.472", "Si -2.859 -1.203 1.595", "O -0.338 -0.301 -1.461", "Si -1.451 -1.306 -2.218", "O 1.090 -0.865 0.480", "O 1.787 0.472 -2.648", "O 2.849 -1.755 -1.436", "O 2.355 2.465 -0.797", "H 0.887 2.500 3.045", "H -0.346 1.124 4.597", "H -1.523 2.463 2.972", "H -3.388 -0.037 2.343", "H -3.962 -1.854 0.851", "H -2.265 -2.172 2.547", "H -0.989 -1.392 -3.625", "H -1.441 -2.656 -1.617", "H -2.802 -0.713 -2.180", "H 2.533 -2.582 -1.830", "H 1.512 -0.938 1.350", "H -0.507 1.872 -0.812", "H 2.330 -0.307 -2.376", "H 0.489 0.023 -1.988", "H 1.533 2.280 -0.296", "H 2.188 -1.532 -0.739", "H 3.075 2.221 -0.195", "H 2.090 1.206 -2.059"], "saddle 4": ["O -1.036 -1.134 0.409", "Si -0.403 0.391 0.516", "O -1.655 1.231 1.212", "Si -3.155 1.872 1.274", "O 0.755 0.621 1.650", "Si 0.862 1.423 3.090", "O 1.401 -0.751 -0.355", "Si 2.873 -0.738 0.416", "O -0.197 1.199 -0.914", "O -1.197 -3.009 -1.641", "O 0.214 0.475 -3.570", "O 1.125 -1.961 -2.669", "H -3.288 2.652 2.528", "H -4.177 0.794 1.257", "H -3.380 2.769 0.112", "H -0.105 0.868 4.067", "H 2.243 1.225 3.585", "H 0.601 2.870 2.900", "H 3.808 -1.517 -0.437", "H 2.793 -1.387 1.744", "H 3.400 0.638 0.556", "H 0.108 0.760 -2.634", "H -0.774 1.974 -1.010", "H -1.917 -1.214 0.807", "H -1.113 -3.889 -1.244", "H -1.133 -2.381 -0.887", "H 0.819 -1.159 -3.156", "H 0.906 1.049 -3.931", "H 1.325 -1.228 -1.239", "H 0.298 -2.444 -2.435"], "the products' complex": ["O -1.150 1.277 -1.036", "Si 0.192 1.333 -0.123", "O 1.427 0.549 -0.843", "Si 2.180 0.203 -2.269", "O 0.537 2.903 0.075", "Si 1.618 4.048 0.560", "O 0.176 -2.010 1.290", "Si 1.201 -2.813 0.262", "O -2.667 0.362 2.238", "O -0.012 0.670 1.361", "O -2.065 -1.168 -1.607", "O -2.467 -2.027 0.977", "H 1.199 -0.334 -3.243", "H 3.227 -0.807 -1.998", "H 2.798 1.434 -2.817", "H 2.966 3.719 0.037", "H 1.660 4.101 2.040", "H 1.172 5.352 0.022", "H 0.831 -2.570 -1.156", "H 2.558 -2.293 0.533", "H 1.156 -4.274 0.519", "H 0.132 -0.312 1.416", "H -1.508 0.375 -1.272", "H -1.754 0.614 1.976", "H -2.258 -1.570 -0.728", "H -3.243 1.000 1.789", "H -1.339 -1.698 -1.973", "H -2.686 -1.196 1.475", "H -3.069 -2.716 1.297", "H -0.808 -2.152 1.199"]}, "run_times": ["search by a learned potential (OrbMol-v2) plus a model of solvation (30 atoms): 959 s on 32 vCPUs (AMD EPYC).", "convergence of saddles, with the descents to their ends, by B3LYP-D4 in C-PCM water, in PySCF, 7 runs (30 atoms): 674 to 1,435 s each on 16 vCPUs (AMD EPYC, Intel Xeon).", "relaxation of the lowest candidates by B3LYP-D4 in C-PCM water, in PySCF, 7 runs (30 atoms): 59 to 596 s each on 16 vCPUs (AMD EPYC, Intel Xeon).", "vibrations by B3LYP-D4 in C-PCM water, in PySCF, 9 runs (30 atoms): 584 to 1,032 s each on 32 vCPUs (AMD EPYC, Intel Xeon).", "def2-TZVPD single points in PySCF, in four functionals in SMD water, and in ωB97M-V also in C-PCM and a vacuum, 12 runs (30 atoms): 575 to 897 s each on 8 vCPUs (AMD EPYC, Intel Xeon).", "search by a learned potential (OrbMol-v2) plus a model of solvation, 3 runs (13 to 17 atoms): 128 to 310 s each on 16 vCPUs (AMD EPYC, Intel Xeon).", "relaxation of the lowest candidates by B3LYP-D4 in C-PCM water, in PySCF (17 atoms): 194 s on 8 vCPUs (AMD EPYC).", "vibrations by B3LYP-D4 in C-PCM water, in PySCF, 2 runs (14 to 17 atoms): 123 to 347 s each on 16 vCPUs (AMD EPYC, Intel Xeon).", "relaxation of the lowest candidates by B3LYP-D4 in C-PCM water, in PySCF, 4 runs (3 to 14 atoms): 17 to 180 s each on 4 vCPUs (AMD EPYC).", "vibrations by B3LYP-D4 in C-PCM water, in PySCF, 3 runs (3 to 13 atoms): 7 to 149 s each on 4 vCPUs (AMD EPYC, Intel Xeon).", "search by a learned potential (OrbMol-v2) plus a model of solvation, 2 runs (3 to 6 atoms): 10 to 18 s each on 4 vCPUs (AMD EPYC).", "def2-TZVPD single points in PySCF, in four functionals in SMD water, and in ωB97M-V also in C-PCM and a vacuum, 5 runs (3 to 17 atoms): 18 to 318 s each on 4 vCPUs (AMD EPYC)."]}